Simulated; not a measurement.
{"formula": "MgIn2S4", "space_group": "R-3m", "property": "relaxed structure and formation energy", "method": {"name": "r²SCAN+rVV10", "program": "dft", "known_error": "On layered crystals in our tests, it missed measured formation enthalpies by 0.08 eV per atom and volumes by 1.9% on average. Its competing phases and elements may have used any of our builds. Put on one zero, their energies agreed within 0.13 meV per atom in nine of ten, but about one magnetic run in fifty ended in another state."}, "notes": ["A learned potential took the relaxation's first steps, and DFT finished it. No distortion of lower symmetry was looked for, except any that an order of spins or orbitals brings, so the crystal may be unstable against one.", "The hull is built from a list of measured and predicted phases of these elements, in the same method. Most of those were relaxed by a learned potential and then loosely by DFT, which in a few left the potential's cell as it was.", "A label such as S1 counts that element's sites, in the structure's order.", "The formation energy is relative to hcp Mg, fcc In and orthorhombic S₈.", "The gap in r²SCAN+rVV10 is typically 20 to 30% too narrow, by our tests."], "values": {"formation_energy_eV_per_atom": -1.017, "energy_above_hull_meV_per_atom": 38, "cohesive_energy_eV_per_atom": 3.79, "band_gap_eV": 1.46, "gap_is_direct": true, "least_direct_gap_eV": 1.46, "density_g_per_cm3": 3.83, "volume_Å3_per_atom": 23.68, "magnetic_order": "none", "dimensions_of_bonding": 2, "is_polar": false, "nearest_neighbours_Å": {"In–S": 2.38, "Mg–S": 2.59}, "neighbours": {"Mg": "6 S at 2.59 Å [MgS₆ octahedron, angles 83 to 97°]", "In": "4 S (1 at 2.38 and 3 at 2.51 Å) [InS₄ tetrahedron, angles 102 to 116°]", "S1": "3 In at 2.51 Å", "S2": "1 In at 2.38 Å and 3 Mg at 2.59 Å"}, "shortest_distances_of_other_pairs_Å": {"Mg–Mg": 3.9, "In–In": 3.9}, "lowest_mixture_of_other_formulas": [{"formula": "Mg9In26S48", "space_group": "Cm", "share_of_atoms": 0.912, "formation_energy_eV_per_atom": -0.983, "structure_is_from": "the Materials Project"}, {"formula": "MgS", "space_group": "Fm-3m", "share_of_atoms": 0.088, "formation_energy_eV_per_atom": -1.699, "structure_is_from": "the Materials Project"}], "energy_above_that_mixture_meV_per_atom": 28}, "measured": ["Measured on MgIn2S4 (spinel, Fd-3m): density 4.132 g/cm³ (X-ray density).", "Measured on MgIn2S4 (Fd-3m): volume 21.80 Å³/atom (diffraction)."], "structure": {"cell": {"a": 3.895, "c": 37.838}, "sites": [["Mg", "3a", 0, 0, 0], ["In", "6c", 0, 0, 0.2363], ["S", "6c", 0, 0, 0.1266], ["S", "6c", 0, 0, 0.2992]], "relaxed_in": "r²SCAN+rVV10", "before_relaxation": {"source": "a calculated one from the Alexandria database", "space_group": "R-3m", "cell": {"a": 3.94, "c": 39.666}, "sites": [["Mg", "3a", 0, 0, 0], ["In", "6c", 0, 0, 0.2403], ["S", "6c", 0, 0, 0.1217], ["S", "6c", 0, 0, 0.3009]]}}, "notes_on_the_results": {"notes": ["Through its 6 S, Mg shares edges with 6 Mg, and corners with 6 In. Through its 4 S, In shares corners with 3 Mg and 6 In (In–S–In 102°).", "The strongest bonds, judged by their lengths, form layers, and the shortest contact between those is S–S at 3.77 Å.", "The crystal lies 38 meV per atom above another structure of this formula, one from the Materials Project in space group Fd-3m. That structure has a formation energy of −1.055 eV per atom and 22.2 Å³ per atom, and is listed with 14 atoms in its primitive cell. On its own mesh of k-points, that structure's gap is 2.2 eV in r²SCAN+rVV10. The Materials Project or the COD lists a sample in that space group.", "No moments survive from a start with parallel spins.", "The band gap is direct, at Γ."]}, "run_times": {"relaxation_and_ground_state": ["The learned potential PET-MAD, first guess at the structure, which DFT may not use (7 atoms): 13 s on 4 vCPUs (AMD EPYC).", "r²SCAN+rVV10 single point (7 atoms, 64 k-points, spin-polarised): 8 s on 4 vCPUs (Intel Xeon).", "r²SCAN+rVV10 relaxation (7 atoms, 64 k-points, 7 steps): 11 s on 4 vCPUs (Intel Xeon).", "r²SCAN+rVV10 relaxation (7 atoms, 256 k-points, 2 steps): 5 s on 16 vCPUs (AMD EPYC).", "r²SCAN+rVV10 single point with band energies, 2 runs (7 atoms, 100 k-points): 6 s (bands at 3 k-points) and 11 s (bands at 59 k-points) on 4 vCPUs (Intel Xeon).", "Together these used 4.6 vCPU-minutes."]}}